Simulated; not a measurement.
{"formula": "LaIrO5", "space_group": "P-1", "property": "Mössbauer parameters", "of": {"nucleus": "193Ir"}, "method": {"name": "r²SCAN", "program": "dft", "known_error": "These runs use the DFT code's usual PAW data, as the ground state did."}, "notes": ["The hyperfine field rests on the calculated magnetic order, leaves out its orbital and dipolar parts, which can be as large, and isn't given as a value. It has hardly been tested at this nucleus, and may be several times off.", "Spin–orbit coupling is left out, which can move the gradients at and beside Ir. In our tests it moved some heavy elements' by next to nothing, and Bi's in Bi₂Se₃ by over half.", "The gradients are those of the magnetic state, whose order, uneven filling of the orbitals or slight distortion can give a site a gradient or an asymmetry that the structure's symmetry forbids.", "The gradient at Ir depends on how its open d shell is filled, which spin–orbit coupling, left out here, can change. In our tests on four salts of Fe with nearly degenerate d orbitals, the splittings were mostly 1.6 to 3 times too large.", "The remaining notes are on the crystal's structure and ground state.", "Without a U, r²SCAN can turn an insulating oxide or halide with moments into a metal.", "r²SCAN can give a metal moments that are too large, or that the real one lacks, and can choose the wrong order."], "caution": "The crystal's structure or ground state is in some doubt; see the notes after the results.", "structure": {"cell": {"a": 5.615, "b": 5.684, "c": 7.522, "alpha": 69.73, "beta": 70.06, "gamma": 71.66}, "sites": [["La", "2i", 0.4409, 0.5568, 0.2487], ["Ir", "1a", 0, 0, 0], ["Ir", "1b", 0, 0, 0.5], ["O", "2i", 0.0112, 0.8665, 0.2823], ["O", "2i", 0.2059, 0.2188, 0.336], ["O", "2i", 0.2488, 0.1767, 0.9385], ["O", "2i", 0.2614, 0.7058, 0.9625], ["O", "2i", 0.2987, 0.7325, 0.5323]], "relaxed_in": "r²SCAN", "starting_structure": "a calculated one from the Alexandria database"}, "values": {"sites": {"Ir1": {"isomer_shift_mm_per_s": 1.38, "quadrupole_splitting_mm_per_s": -4.6, "Vzz_1e21_V_per_m2": -28.1, "asymmetry": 0.61, "Vzz_axis": "towards a neighbouring O", "contact_hyperfine_field_T": null}, "Ir2": {"isomer_shift_mm_per_s": 1.34, "quadrupole_splitting_mm_per_s": -5.25, "Vzz_1e21_V_per_m2": -33.4, "asymmetry": 0.35, "Vzz_axis": "towards a neighbouring O", "contact_hyperfine_field_T": null}}, "mean_isomer_shift_mm_per_s": 1.36}, "ground_state": {"method": "r²SCAN", "program": "dft", "energy_above_hull_meV_per_atom": 147, "magnetic_order": "antiferromagnetic", "kind_of_order_is_decided_in_this_method": false}, "notes_on_the_results": {"notes": ["The parameters are for atoms at rest. Velocities are for the γ ray of 73 keV. The splitting has the sign of eQVzz, for the ground level's tabulated quadrupole moment Q of +751 mb (Stone, IAEA, INDC(NDS)-0833, 2021). A site's number counts its element's sites in the structure's order.", "At Ir1 the calculation gives a contact hyperfine field of size 52.6 T.", "At Ir2 the calculation gives a contact hyperfine field of size 54.2 T.", "By Löwdin's projections in the DFT code, Ir1's d orbitals hold 6.46 electrons, and dxy + dx²−y² − (dxz + dyz)/2 − dz² is +0.18, with z along the axis of Vzz; Ir2's d orbitals hold 6.46 electrons, and dxy + dx²−y² − (dxz + dyz)/2 − dz² is +0.18, with z along the axis of Vzz. These counts move charge from anions to cations, so they compare only between sites with like neighbours, and to about 0.03 electron. A positive imbalance makes Vzz more positive, but uneven p orbitals, which aren't counted, often outweigh it.", "The isomer shift is against Ir metal, from the density at the nucleus by a straight line that is fitted to the measured shifts of 7 sites. So few sites make the known error itself unsure, and five of them are complex ions, which we calculated in salts of our own choice.", "The remaining notes are on the crystal's structure and ground state.", "The crystal's relaxation began in space group C2/c with 14 atoms in the primitive cell, and didn't keep that symmetry.", "The magnetic order is undecided, since the lowest states are too close to rank with confidence.", "Against the structure on which the magnetic orders were first compared, the lowest one's relaxation strains the crystal by up to 2.5% and shifts atoms by up to 0.52 Å.", "The ground state leaves out spin–orbit coupling, which is strong on Ir, and can change or remove the moments, and with them the order and any gap.", "A further run with spin–orbit coupling ended with markedly other moments than the ground state's, which may or may not be the coupling's doing."]}, "run_times": {"this_property": ["r²SCAN single point with electric field gradients (28 atoms, 280 k-points, spin-polarised): 78 s on 16 vCPUs (Intel Xeon).", "r²SCAN single point with electric field gradients on a coarser k-mesh as a check (28 atoms, 140 k-points, spin-polarised): 1.9 min on 16 vCPUs (Intel Xeon).", "r²SCAN single point (28 atoms, 240 k-points, spin-polarised): 4.2 min on 16 vCPUs (AMD EPYC).", "Together these used 2.0 vCPU-hours."]}}